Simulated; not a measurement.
{"material": "amorphous SiO₂/largely crystalline HfO₂ with an oxide layer of 50% Al and 50% Ho, at 10.9×10¹⁴ cations/cm²", "family": "thinner and thicker dipole layers between amorphous silica and largely crystalline hafnia", "design": {"dopant": "Al", "codopant": "Ho", "share": 50, "cations": 12}, "added_cations_1e14_per_cm2": {"Al": 5.44, "Ho": 5.44}, "method": "Learned potentials made this structure. NEP89 quenched the two films, and PET-MAD relaxed them, and then, with every mass set to 25 u, melted the middle of the stack at 5000 K, held it at 3200 K for 4.5 ps, cooled it to 1400 K in 9 ps and then to 100 K, and relaxed it. r²SCAN in our DFT code at 500 eV (PAW, Γ point, dipole correction) then relaxed it for up to 12 steps, towards 0.12 eV/Å. Atoms tagged 0 stayed where the potentials put them, and those tagged 2 moved as one body. The undoped stacks' and crystalline oxides' values were calculated beforehand in our DFT code, with the same PAW files. A threshold shift is the vacuum step of a blank, which is the same stack with a layer of HfO₂, less this stack's. The learned potential is poor for open 4f shells, so it melted Y in place of Ho, and only the DFT relaxation tells the two apart. There Ho is trivalent, with its 4f electrons held in the core, so their levels are left out of the gap. The blank's layer has as many cations as this one. What HSE06 adds to the blank is taken from a blank with eight. No cell was tested for whether bonds still join the silica to the hafnia.", "check_against_measurements": "At this dose the method failed its check. With La, Al and Y, mean shifts from the blank were 0.37 V off, where predicting no shift gives 0.29, though the three came out in the measured order. From the stack with no layer, which wasn't the check's zero, they were 0.20 V off. The measured values were interpolated or scaled from other doses, and the other elements and quantities are unchecked at this one. Measured with Al alone, in other stacks: +40 mV for each 10¹⁴/cm² (Suarez-Segovia et al., IEEE Electron Device Letters), and +0.12 V for 0.56 nm of its oxide (Zheng et al., IEEE Transactions on Electron Devices, 2022). No measured shift was compared for Ho.", "limits": "There is no silicon channel, gate metal or fixed charge, and the layer was put at the interface by hand. The potentials have no explicit long-range electrostatics. PET-MAD's energies favour large dipoles more than r²SCAN's do, so it probably exaggerates differences between layers. The slab's free faces can set its gap. The melt's height is fixed by an assumed volume for each oxide, which the added thickness mostly repeats.", "note": "This is one small glass. Its step scatters from glass to glass by 0.6 to 1.2 V, depending on the layer, so only the mean of many is a prediction. A state's shares are as our DFT code divides it among the atoms, and another division would give other shares.", "caution": "Some of these results are doubtful; see the notes after them.", "zero_of_the_shifts": "The blank only adds HfO₂ to HfO₂, which should shift nothing, yet its vacuum step lies 0.41 ± 0.05 V from that of the stack with no layer, for an unknown cause. So the zero of these shifts is unsure by about that much, and those from the blank were mostly more negative than the measured ones. This layer's mean shift is negative from the blank and positive from the stack with no layer, so the calculation doesn't show which way it moves a threshold.", "threshold_shift_of_all_cells_V": {"mean": -0.282, "standard_error": 0.087, "cells": 128, "mean_from_the_stack_with_no_layer": 0.128}, "r2SCAN": {"vacuum_step_hafnia_less_silica_eV": -1.866, "slab_gap_eV": 4.059, "highest_filled_state_shares": {"O": 0.94, "Si": 0.0, "Hf": 0.01, "Ho": 0.0, "Al": 0.04}, "lowest_empty_state_shares": {"O": 0.41, "Si": 0.0, "Hf": 0.59, "Ho": 0.01, "Al": 0.0}, "threshold_shift_V": 0.341, "largest_force_left_eV_per_angstrom": 0.119, "dopants": {"Al": {"effective_coordination_number": 3.81, "oxygen_bond_angstrom": 1.76, "share_of_its_oxygens_on_Si": 0.43, "share_of_its_oxygens_on_Hf": 0.29}, "Ho": {"effective_coordination_number": 5.68, "oxygen_bond_angstrom": 2.283, "share_of_its_oxygens_on_Si": 0.44, "share_of_its_oxygens_on_Hf": 0.44}}, "Si_O_Si_bridges": 40, "oxygens_on_one_Si": 16, "O_O_bonds": 0}, "structure_from_the_learned_potentials": {"cell_angstrom": [10.5, 10.5, 30.0], "elements": "O O Si Si O O O O O Si O O O Si Si Si O O Si O Si O O Si O Si O Si O O O O O O O Si Si O Si O Si Si Si O O O Si Si O Si O O O O Si O O Si O O O O O O Si O O O O O Si O Hf O O O O Hf Hf Hf O O O O O Hf O Hf O Hf O O O O Hf Hf O O Hf O O O Hf Hf Hf O O O O Hf O O Hf O O Hf Hf O O O O O O O O Hf O Hf O O O O Hf O O O Hf Hf O Hf O O Hf O Ho O O Ho Al Al Ho O O O O O Al O O O Ho Al O Al O O O Ho O O O Al Ho O", "tags": "010111000101001111101011001110110110000000100001010000011011101101010011221212221111212121112222121211121222112221121122122111121112122122211212111111111111111111111111111111", "positions_angstrom": [[4.548, 9.423, 6.26], [9.876, 3.472, 9.319], [1.286, 8.733, 8.869], [0.582, 2.478, 9.772], [4.868, 1.464, 12.916], [3.729, 1.717, 10.688], [8.358, 1.677, 8.43], [8.595, 7.397, 7.723], [8.01, 4.345, 7.535], [4.413, 5.704, 10.142], [7.079, 8.586, 5.77], [0.167, 1.428, 11.069], [4.397, 6.359, 8.647], [4.321, 5.8, 7.15], [5.38, 8.345, 11.702], [4.058, 0.58, 11.799], [8.939, 8.85, 9.86], [1.424, 5.0, 15.678], [1.944, 6.506, 15.892], [0.946, 1.65, 8.412], [9.339, 7.391, 9.173], [2.76, 8.645, 8.181], [6.026, 1.614, 9.668], [4.155, 2.702, 13.712], [8.089, 6.135, 5.544], [7.242, 4.876, 6.19], [8.588, 0.179, 11.805], [4.625, 2.479, 9.612], [4.708, 9.744, 11.131], [6.336, 0.711, 5.288], [5.184, 6.911, 10.908], [3.05, 5.532, 11.027], [6.229, 2.314, 7.327], [6.952, 8.635, 11.603], [2.894, 3.475, 12.872], [0.662, 1.818, 6.801], [0.393, 9.435, 6.194], [3.767, 2.085, 8.262], [6.037, 2.273, 5.73], [2.039, 2.406, 6.225], [8.977, 3.139, 7.999], [6.831, 1.205, 8.328], [9.251, 1.645, 12.086], [0.237, 0.528, 5.895], [6.647, 10.227, 7.707], [4.456, 2.57, 5.589], [3.451, 2.866, 6.844], [8.469, 9.061, 11.4], [1.895, 8.942, 5.752], [2.138, 4.368, 11.687], [9.952, 2.892, 6.716], [6.951, 3.549, 5.218], [3.434, 4.455, 7.126], [9.718, 8.455, 5.601], [8.378, 7.651, 6.136], [4.881, 4.095, 9.918], [1.708, 3.416, 10.426], [3.227, 8.516, 6.607], [9.823, 1.701, 13.621], [0.817, 5.009, 12.409], [2.646, 0.272, 12.461], [3.613, 6.975, 6.28], [6.888, 5.086, 15.716], [6.823, 5.741, 13.089], [6.135, 9.835, 6.209], [8.781, 6.188, 10.051], [0.512, 7.299, 9.045], [0.511, 9.851, 13.41], [0.296, 9.447, 7.807], [5.799, 5.492, 6.584], [5.994, 5.21, 14.32], [1.333, 9.439, 10.326], [1.512, 0.039, 23.252], [5.347, 8.793, 22.773], [9.23, 6.994, 20.571], [0.144, 0.043, 24.725], [1.164, 5.21, 19.084], [9.349, 1.788, 24.353], [1.512, 7.039, 23.251], [9.349, 8.787, 24.355], [3.724, 5.228, 19.157], [6.525, 3.571, 21.183], [2.463, 0.362, 17.294], [0.893, 1.957, 15.626], [5.392, 7.042, 24.731], [2.485, 0.085, 19.214], [8.204, 0.038, 24.781], [5.156, 5.3, 20.67], [2.624, 1.789, 22.969], [10.3, 5.25, 20.633], [1.038, 2.018, 19.102], [3.604, 8.757, 18.906], [0.145, 7.042, 24.726], [8.204, 3.539, 24.779], [4.096, 8.787, 24.356], [6.761, 7.039, 23.257], [6.407, 1.805, 19.212], [0.097, 5.295, 22.768], [10.269, 8.739, 20.605], [7.872, 1.789, 22.969], [3.62, 1.754, 19.285], [6.497, 0.002, 21.142], [7.73, 3.422, 19.569], [1.512, 3.539, 23.252], [2.487, 6.948, 19.327], [8.203, 7.038, 24.782], [5.392, 0.041, 24.73], [7.873, 5.29, 22.968], [6.343, 4.848, 18.977], [5.042, 1.725, 20.718], [7.875, 8.788, 22.969], [5.393, 3.541, 24.731], [4.096, 5.288, 24.357], [2.883, 6.633, 17.201], [1.247, 3.56, 21.139], [4.097, 1.788, 24.358], [7.658, 0.14, 19.482], [5.652, 7.05, 17.908], [0.098, 8.793, 22.769], [5.346, 5.294, 22.774], [1.238, 7.07, 21.019], [0.144, 3.54, 24.724], [2.952, 3.54, 24.779], [2.588, 3.343, 17.455], [8.905, 1.78, 19.039], [10.317, 1.751, 20.667], [3.948, 10.43, 20.855], [6.761, 0.038, 23.258], [8.799, 8.988, 18.841], [9.205, 3.49, 20.999], [8.698, 7.02, 16.866], [2.952, 0.038, 24.78], [9.996, 8.588, 17.191], [0.097, 1.794, 22.767], [2.625, 8.789, 22.965], [9.049, 4.869, 18.896], [9.348, 5.289, 24.354], [6.76, 3.539, 23.257], [5.346, 1.794, 22.773], [2.593, 3.488, 19.542], [3.621, 2.213, 15.126], [2.951, 7.039, 24.779], [5.065, 8.776, 20.644], [2.624, 5.289, 22.967], [8.62, 5.424, 11.983], [0.644, 7.493, 16.006], [4.833, 8.229, 13.176], [0.213, 3.808, 14.252], [0.1, 0.546, 14.732], [4.247, 7.786, 14.689], [7.65, 6.819, 18.891], [9.16, 10.492, 20.88], [2.531, 7.214, 14.529], [6.448, 7.044, 20.958], [0.913, 8.592, 18.835], [1.189, 10.491, 20.922], [1.153, 10.367, 11.776], [5.326, 3.78, 13.974], [4.588, 8.848, 15.997], [8.703, 3.127, 11.896], [4.838, 5.269, 17.148], [2.53, 1.866, 16.402], [6.09, 9.39, 18.85], [8.591, 5.611, 15.701], [9.819, 10.047, 15.955], [4.794, 6.104, 15.011], [9.469, 5.864, 14.153], [0.382, 7.594, 13.646], [9.377, 4.066, 16.025], [4.043, 3.54, 20.99], [3.914, 7.062, 20.799], [4.946, 8.626, 17.626], [0.312, 3.702, 17.482], [9.34, 7.996, 12.267]]}, "structure_after_r2SCAN": {"cell_angstrom": [10.5, 10.5, 30.0], "elements": "O O Si Si O O O O O Si O O O Si Si Si O O Si O Si O O Si O Si O Si O O O O O O O Si Si O Si O Si Si Si O O O Si Si O Si O O O O Si O O Si O O O O O O Si O O O O O Si O Hf O O O O Hf Hf Hf O O O O O Hf O Hf O Hf O O O O Hf Hf O O Hf O O O Hf Hf Hf O O O O Hf O O Hf O O Hf Hf O O O O O O O O Hf O Hf O O O O Hf O O O Hf Hf O Hf O O Hf O Ho O O Ho Al Al Ho O O O O O Al O O O Ho Al O Al O O O Ho O O O Al Ho O", "tags": "010111000101001111101011001110110110000000100001010000011011101101010011221212221111212121112222121211121222112221121122122111121112122122211212111111111111111111111111111111", "positions_angstrom": [[4.548, 9.423, 6.26], [9.858, 3.422, 9.36], [1.286, 8.733, 8.869], [0.59, 2.435, 9.786], [5.023, 1.321, 12.701], [3.705, 1.585, 10.604], [8.358, 1.677, 8.43], [8.595, 7.397, 7.723], [8.01, 4.345, 7.535], [4.49, 5.642, 10.109], [7.079, 8.586, 5.77], [0.241, 1.32, 11.045], [4.397, 6.359, 8.647], [4.321, 5.8, 7.15], [5.422, 8.219, 11.656], [4.12, 0.432, 11.673], [8.9, 8.725, 9.907], [1.517, 4.522, 15.527], [2.054, 6.024, 15.721], [0.946, 1.65, 8.412], [9.345, 7.316, 9.163], [2.76, 8.645, 8.181], [6.04, 1.586, 9.678], [4.212, 2.434, 13.584], [8.089, 6.135, 5.544], [7.242, 4.876, 6.19], [8.68, 0.005, 11.822], [4.627, 2.422, 9.602], [4.761, 9.591, 11.011], [6.336, 0.711, 5.288], [5.365, 6.791, 10.84], [3.159, 5.47, 11.04], [6.229, 2.314, 7.327], [6.983, 8.558, 11.794], [2.985, 3.31, 12.789], [0.662, 1.818, 6.801], [0.393, 9.435, 6.194], [3.767, 2.085, 8.262], [6.037, 2.273, 5.73], [2.039, 2.406, 6.225], [8.977, 3.139, 7.999], [6.831, 1.205, 8.328], [9.382, 1.438, 12.101], [0.237, 0.528, 5.895], [6.647, 10.227, 7.707], [4.456, 2.57, 5.589], [3.451, 2.866, 6.844], [8.509, 8.878, 11.467], [1.895, 8.942, 5.752], [2.244, 4.294, 11.675], [9.952, 2.892, 6.716], [6.951, 3.549, 5.218], [3.434, 4.455, 7.126], [9.718, 8.455, 5.601], [8.378, 7.651, 6.136], [4.92, 4.031, 9.891], [1.717, 3.385, 10.424], [3.227, 8.516, 6.607], [10.024, 1.344, 13.592], [0.968, 4.981, 12.431], [2.748, 0.18, 12.444], [3.613, 6.975, 6.28], [7.019, 4.704, 15.566], [6.849, 5.394, 12.918], [6.135, 9.835, 6.209], [8.819, 6.061, 9.984], [0.512, 7.299, 9.045], [0.677, 9.49, 13.374], [0.296, 9.447, 7.807], [5.799, 5.492, 6.584], [6.097, 4.897, 14.208], [1.378, 9.378, 10.332], [1.687, -0.549, 23.034], [5.522, 8.206, 22.555], [9.387, 6.412, 20.383], [0.319, -0.545, 24.507], [1.322, 4.647, 18.878], [9.524, 1.201, 24.135], [1.686, 6.452, 23.033], [9.524, 8.2, 24.137], [3.882, 4.687, 18.959], [6.704, 3.002, 20.961], [2.609, -0.155, 17.084], [0.985, 1.554, 15.605], [5.567, 6.454, 24.513], [2.651, -0.464, 18.998], [8.379, -0.549, 24.563], [5.323, 4.737, 20.451], [2.799, 1.201, 22.751], [10.459, 4.675, 20.417], [1.205, 1.473, 18.878], [3.754, 8.204, 18.724], [0.32, 6.454, 24.508], [8.379, 2.952, 24.562], [4.272, 8.2, 24.138], [6.936, 6.452, 23.04], [6.574, 1.234, 19.007], [0.272, 4.707, 22.55], [10.416, 8.165, 20.409], [8.047, 1.202, 22.751], [3.793, 1.195, 19.074], [6.668, -0.574, 20.943], [7.9, 2.851, 19.345], [1.687, 2.952, 23.034], [2.642, 6.395, 19.136], [8.378, 6.451, 24.564], [5.568, -0.547, 24.512], [8.048, 4.702, 22.75], [6.497, 4.282, 18.748], [5.212, 1.158, 20.5], [8.05, 8.201, 22.751], [5.568, 2.953, 24.514], [4.271, 4.701, 24.14], [3.011, 6.122, 17.018], [1.414, 2.98, 20.929], [4.272, 1.2, 24.14], [7.83, -0.427, 19.295], [5.778, 6.522, 17.776], [0.272, 8.206, 22.551], [5.521, 4.706, 22.556], [1.398, 6.493, 20.817], [0.319, 2.953, 24.506], [3.126, 2.952, 24.562], [2.794, 2.852, 17.264], [9.074, 1.198, 18.844], [10.491, 1.182, 20.444], [4.116, 9.869, 20.649], [6.936, -0.55, 23.04], [8.942, 8.401, 18.705], [9.368, 2.915, 20.782], [8.824, 6.541, 16.742], [3.127, -0.549, 24.562], [10.129, 8.091, 17.041], [0.272, 1.206, 22.549], [2.8, 8.202, 22.747], [9.2, 4.324, 18.693], [9.523, 4.701, 24.136], [6.935, 2.952, 23.04], [5.52, 1.207, 22.556], [2.761, 2.934, 19.33], [3.655, 1.748, 14.897], [3.126, 6.451, 24.561], [5.226, 8.208, 20.439], [2.799, 4.702, 22.749], [8.684, 5.248, 11.893], [0.75, 7.014, 15.82], [4.702, 8.041, 13.045], [0.233, 3.482, 14.053], [0.226, 0.149, 14.707], [4.307, 7.446, 14.568], [7.811, 6.238, 18.72], [9.326, 9.927, 20.701], [2.644, 6.759, 14.381], [6.62, 6.463, 20.751], [1.058, 8.025, 18.635], [1.356, 9.921, 20.701], [1.255, 10.201, 11.817], [5.354, 3.482, 14.015], [4.722, 8.461, 15.878], [8.954, 2.985, 12.083], [4.972, 4.775, 16.964], [2.671, 1.377, 16.24], [6.244, 8.858, 18.667], [8.713, 5.193, 15.568], [9.946, 9.612, 15.892], [4.958, 5.828, 14.915], [9.534, 5.528, 14.024], [0.521, 7.173, 13.483], [9.498, 3.644, 15.834], [4.218, 2.977, 20.772], [4.076, 6.5, 20.606], [5.108, 8.106, 17.466], [0.495, 3.192, 17.235], [9.372, 7.75, 12.268]]}, "notes_on_the_results": {"known_limit": "Where our DFT code holds a lanthanide's 4f shell in the core, it uses pslibrary's PAW files with an added f projector. That projector was set by agreement with VASP, so a repeat in VASP isn't wholly independent. "}, "run_times": ["melt and quench of 2 cells with the learned potential PET-MAD, 64 runs (174 atoms): 2,247 to 5,195 s each on 4 vCPUs (AMD EPYC, Intel Xeon).", "r²SCAN relaxation in our DFT code, 128 runs (174 atoms): 154 to 872 s each on 16 vCPUs (AMD EPYC, Intel Xeon).", "HSE06 single point in our DFT code, 4 runs (174 atoms): 819 to 1,365 s each on 16 vCPUs (AMD EPYC, Intel Xeon)."]}